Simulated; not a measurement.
{"title": "A matched pair for the selective deposition of Mo: MoCl₅, with BuSH as the inhibitor, on Mo(110) and on La₂O₃", "precursor": "MoCl₅ [molybdenum pentachloride]", "inhibitor": "BuSH [butanethiol]", "co-reactant": "H₂ [hydrogen]", "series": ["Selective deposition: MoCl₅ [molybdenum pentachloride], after BuSH [butanethiol], on two surfaces. The first is bare Mo(110), and the second is each member in turn"], "method": "Plane-wave PAW DFT, on periodic slabs. Learned potentials quenched any glass and proposed the poses and paths, and r²SCAN+rVV10 refined the lowest, so it gives the structures, bond lengths and charges. The other functionals' energies are single points on those structures, with hybrids only where the slab has a gap. A lower pose or path may exist, and only a few sorts of first reaction were searched. On a layer those were up to three sorts at what is left of the surface, and one attack on the inhibitor.", "known_errors": "Such calculations failed our test of whether they predict a measured selectivity. A kinetic rule, which we fixed beforehand, turned their energies into a call of growth on one surface, on the other, or with no selectivity. It was right for 22 of 50 published cases (44%), where always saying “no selectivity” is right for 25. Of the 25 selective cases it got 6 and had 3 backwards, and it called 9 of the other 25 selective. Where all the functionals agreed it was right for 19 of 38. On 24 further cases it got 11, as does that same guess. This tests the slabs, the energies and that rule together, and says nothing of any one energy's accuracy. The simpler comparisons of rates that are given here weren't tested themselves, and neither they nor the methods' agreement should be read as a forecast of whether or where a film grows. Each surface is one small, ideal patch, which is taken to stay as it is. A rate is that of the most reactive site that was found, however scarce, so a face with few such sites can seem as reactive as one with many. Steps, grain boundaries, dirt, later reactions, the precursor's decomposition in the gas and the growth of nuclei are left out, so a ratio of first steps' rates isn't a film's selectivity. This method's transition states missed our check against measurements: r²SCAN+rVV10 put 18 of 19, mostly of small molecules on silicon and metals, lower against the gas than experiments do, and was off by 0.38 eV on average (76% of their mean size, or 3.7 decades in a rate at 250 °C), and rev-vdW-DF2 by 0.30 eV (59%). A second check judged r²SCAN+rVV10's mean errors by pass marks that we fixed beforehand. Its measurements are mostly of small molecules, and its desorptions mostly of weakly bound ones, near 200 K. The 55 free-energy barriers to desorption from metals were 22% off, mostly too high, which passes, but is no better than guessing one value for all (rev-vdW-DF2 was 30% off, mostly too low, and misses). Without Au and Ag r²SCAN+rVV10's error is 32%, which would miss. The 31 on bare oxides and graphite were 18% off, which passes (rev-vdW-DF2 was 29% off, and misses). The 20 prefactors of desorption were 1.5 decades off, mostly too high, which only just passes, but is no better than guessing one value for all. The 16 free-energy barriers to a first reaction on metals were 26% off, mostly too low, which misses (rev-vdW-DF2 was 26% off, mostly too low, and misses). The 14 free-energy barriers to a layer's decomposition on metals were 51% off, mostly too high, which misses, and is no better than guessing one value for all (rev-vdW-DF2 was 50% off, and misses). The worst was four times too high, in a perfect layer that left its fragments no free site, and 3 more layers gave no value. The 10 chances that a precursor reacts at a collision were 4.2 decades off, too high in 8, which misses, and is no better than guessing one value for all (rev-vdW-DF2 was 4.0 decades off, too high in 8, and misses). About half of those references are our estimates from the dose that saturates a face, whereas the calculation is for its best site. The 12 chances that H₂ or CH₄ reacts at a collision with a metal were 1.6 decades off, too high in 12, which passes (rev-vdW-DF2 was 1.0 decades off, too high in 10, and passes). The 43 full layers' densities were 27% off, which misses. On metals the outcome was right for 42 of 43 molecules that react on heating, and 18 of 27 that leave whole, which misses. Another 5 of its slowest cases hadn't ended. No rate was checked for a precursor of Mo, Ru or Hf, on a native oxide, or for any precursor on a layer. The La₂O₃ slab isn't in its lowest form. The values here count from the slab as it was prepared, unless they say otherwise. We didn't test whether a state has taken a lower form.", "definitions": "Energies are electronic ones, in eV, with no zero-point term. A binding energy, a top and a reaction energy count from the surface and the molecule apart, and are negative where they lie lower. A reaction's top is its highest saddle, or what stands in for one, and its products may lie higher still. Its barrier is that top above the whole molecule's bound state, as it's given. No barrier was searched between that state and the gas or a path's start, so the desorption barrier is taken as the binding's size. A reaction's values are those of the site where its path was followed, and its product may lie lower at another. A table of the fastest reaction's rates takes each method's own fastest at each temperature. But on a layer each reaction's way in from the gas was followed too, and gives the top where it's the harder step. A layer's loss counts from the intact layer, with any co-reactant apart. It's that of one of the better-held molecules, so a weaker one may go sooner, and the last ones later. A method that has no value for it is given r²SCAN+rVV10's in the fates. Those and the uptakes are a freshly dosed layer's, before any co-reactant. A star marks what is bound to the surface, and ·H a molecule or ligand that has taken up a hydrogen.", "rates": {"about": "Rates are by transition-state theory, from each named method's energies on r²SCAN+rVV10's structures, with a value for each temperature. The spread is the range of the methods' logarithms. rev-vdW-DF2 and optB88-vdW are close kin, so their agreement shows little. Gases are ideal, with their translation, rigid rotation, symmetry number and spin. Calculated vibrations are r²SCAN+rVV10's harmonic ones, of the whole molecule and of the surface's light atoms that it engages. A small imaginary one counts as real, and any under 50 cm⁻¹ is raised to that. Vibrations from the clean face are r²SCAN+rVV10's harmonic ones for the same sort of state without the inhibitor, so they leave out any entropy that crowding takes. Estimated vibrations come from a rule of ours, which turns a gas's rigid motions into soft vibrations and is fitted to calculated ones, so their prefactors are only typical ones. On 919 calculated states, most of them outside that fit, it misses the free energy's thermal part by 12% on average (about 13-fold in a rate at 280 °C), and by far more with bulky ligands, so it's shifted to match a like calculated state where there is one. Every site is taken to cover 0.2 nm², to match the calculated one, to ignore its neighbours and to trap each molecule that strikes it while it's empty. Desorption follows from that by detailed balance. “At once” marks a constant over kT/h, about 10¹³ s⁻¹, where this theory fails and no spread is given. A reaction's rate is how fast an unreacted site is converted for good, if that were its only reaction. A product can fall back until its by-product leaves, or until a further step uses it up, which is assumed to take a second. Only the time that a site spends unreacted is counted, unless a reaction's note says otherwise, so a rate can exceed that step's. A reaction with no barrier, whose product lies below the bound molecule, is taken straight from the gas, with no wait as that molecule, so its rate is an upper limit. A layer's group that leaves as a molecule counts as lost only once it's in the gas. An H atom that splits off an arriving molecule on a metal is assumed not to return. The rate includes the wait for a molecule, so it can't exceed the collisions, and methods that all reach that limit may still differ on the barrier. Tunnelling, other conformers and a weakly bound molecule's free gliding are left out, so the spread isn't the whole error. These are single steps on an ideal face, and not rates of growth.", "celsius": [250, 400, 550], "pressures_Pa": {"precursor": 10, "inhibitor": 100, "co-reactant": 100}}, "surfaces": {"Mo(110)": {"is": "bare Mo(110)", "work_function_eV": {"r²SCAN+rVV10": 4.74}}, "La₂O₃": {"is": "hydroxylated hexagonal La₂O₃(0001), with 10.0 OH per nm²", "note": "The ending has many forms. This is the lowest that a search found in this cell, and an adsorbate may bring about a lower one.", "slab's_band_edges_from_the_vacuum_eV": {"r²SCAN+rVV10": {"highest_filled": -4.61, "lowest_empty": -0.85}, "HSE06-D3(BJ)": {"highest_filled": -5.22, "lowest_empty": -0.83}}}}, "precursor_on_the_clean_surfaces": {"Mo(110)": {"cell": "1.12 nm², 64 atoms before the gas, 3×3 k-points and 510 eV", "doubts": ["Some of these results are doubtful; see the notes after them."], "whole_molecule": {"held_by": "4 bonds between its Mo and the face's Mo and 8 bonds between its Cl and the face's Mo", "shortest_distances_Å": {"its Mo to the face's Mo": 2.58, "its Cl to the face's Mo": 2.41}, "its_most_stretched_bond": "Mo–Cl, by 16%", "bader_charge_of_the_bound_molecule_e": -1.8, "binding_energy_eV": {"r²SCAN+rVV10": -6.78, "rev-vdW-DF2": -6.31, "optB88-vdW": -6.23, "spread": "0.55 eV (8%)"}, "vibrations": "calculated", "desorption": {"log10_prefactor_per_second_at_400_C": 17.4, "log10_rate_constant_per_second": {"r²SCAN+rVV10": [-46.6, -32.3, -23.3], "rev-vdW-DF2": [-42.0, -28.8, -20.4], "optB88-vdW": [-41.3, -28.2, -19.9], "spread": [4.1, 3.4]}}}, "fastest_reaction_by_r²SCAN+rVV10_at_400_C": {"equation": "MoCl₅ → MoCl₄* + Cl*", "doubts": ["Some of these results are doubtful; see the notes after them."], "sort": "scission of its Mo–Cl bond", "bader_charge_of_the_gas's_atoms_at_its_end_e": -2.19, "reaction_energy_eV": {"r²SCAN+rVV10": -7.56, "rev-vdW-DF2": -6.98, "optB88-vdW": -6.85, "spread": "0.71 eV (9%)"}, "vibrations": "calculated", "notes_on_the_results": {"doubts": ["No barrier was found on the path to its product, so its rate is an upper limit."]}}, "notes_on_the_results": {"doubts": ["The search for poses also met a reacted state (MoCl₅ → MoCl₃* + Cl* + Cl*) at about -7.7 eV in r²SCAN+rVV10, below the bound molecule and every product on the surface that is given. No path to it is given, so the molecule may be held more firmly than these values and rates suggest."]}}}, "inhibitor_on_the_clean_surfaces": {"Mo(110)": {"cell": "1.12 nm², 64 atoms before the gas, 3×3 k-points and 510 eV", "whole_molecule": {"held_by": "2 bonds between its S and the face's Mo", "shortest_distances_Å": {"its S to the face's Mo": 2.42}, "bader_charge_of_the_bound_molecule_e": -0.24, "binding_energy_eV": {"r²SCAN+rVV10": -2.05, "rev-vdW-DF2": -1.85, "optB88-vdW": -1.84, "spread": "0.21 eV (10%)"}, "vibrations": "calculated", "desorption": {"log10_prefactor_per_second_at_400_C": 17.8, "log10_rate_constant_per_second": {"r²SCAN+rVV10": [-0.9, 3.3, 5.9], "rev-vdW-DF2": [1.0, 7.1], "optB88-vdW": [1.1, 4.9, 7.2]}}}, "fastest_reaction_by_r²SCAN+rVV10_at_400_C": {"equation": "BuSH → C₄H₉S* + H*", "sort": "a reaction in which its S–H bond parts", "lengths_at_its_top_Å": {"S–H, parting": 1.41}, "bader_charge_of_the_gas's_atoms_at_its_end_e": -1.1, "reaction_energy_eV": {"r²SCAN+rVV10": -3.77, "rev-vdW-DF2": -3.44, "optB88-vdW": -3.4, "spread": "0.37 eV (10%)"}, "vibrations": "calculated and estimated", "log10_prefactor_per_second_at_400_C": 12.4}, "other_reactions": [{"equation": "BuSH → SBu* + H*, by S–H scission", "r²SCAN+rVV10": {"reaction_energy_eV": -3.78}}, {"equation": "BuSH → C₄H₉S* + H*, by C–H scission", "r²SCAN+rVV10": {"reaction_energy_eV": -2.39}}]}, "La₂O₃": {"cell": "1.20 nm², 108 atoms before the gas, 1×1 k-points and 540 eV", "doubts": ["Some of these results are doubtful; see the notes after them."], "whole_molecule": {"held_by": "1 hydrogen bond between its H and the face's O and 1 hydrogen bond between its S and the face's H", "shortest_distances_Å": {"its H to the face's O": 1.67, "its S to the face's H": 2.34}, "its_most_stretched_bond": "S–H, by 5%", "bader_charge_of_the_bound_molecule_e": -0.06, "binding_energy_eV": {"r²SCAN+rVV10": -0.82, "rev-vdW-DF2": -0.68, "optB88-vdW": -0.86, "HSE06-D3(BJ)": -0.98, "ωB97M-V": -0.74, "spread": "0.30 eV (37%)"}, "vibrations": "calculated", "desorption": {"log10_prefactor_per_second_at_400_C": 17.4, "log10_rate_constant_per_second": {"r²SCAN+rVV10": [10.5, 12.0, 13.0], "rev-vdW-DF2": [11.7, 13.0, "at once"], "optB88-vdW": [10.1, 11.7, 12.7], "HSE06-D3(BJ)": [8.9, 10.8, 12.0], "ωB97M-V": [11.2, 12.6, "at once"], "spread": [2.8, 2.2, null]}}}, "fastest_reaction_by_r²SCAN+rVV10_at_400_C": {"equation": "OH* + BuSH → SBu* + H₂O", "doubts": ["Some of these results are doubtful; see the notes after them."], "sort": "condensation of its S–H with the face's O–H group", "desorption_barrier_of_the_by_product_eV": {"r²SCAN+rVV10": 0.81, "rev-vdW-DF2": 0.73, "optB88-vdW": 0.79, "HSE06-D3(BJ)": 0.71, "ωB97M-V": 0.71, "spread": "0.10 eV (12%)"}, "vibrations": "calculated", "notes_on_the_results": {"doubts": ["No barrier was found on the path to its product, so its rate is an upper limit."]}}, "other_reactions": [{"equation": "BuSH → SBu* + H*, by S–H scission", "r²SCAN+rVV10": {"reaction_energy_eV": -1.28}, "notes_on_the_results": {"doubts": ["No barrier was found.", "At 400 °C its product mostly falls back."]}}], "notes_on_the_results": {"doubts": ["The face has rearranged under the bound molecule, in that 1 of its La–O bonds parted. The binding includes that, and no barrier to it was searched for."]}}}, "inhibitor_layers": {"Mo(110)": {"form": "a layer of C₄H₉S from BuSH, held by S–Mo bonds (BuSH → C₄H₉S* + ½ H₂)", "molecules_in_the_cell": 9, "molecules_per_nm2": 5.9, "height_Å": 7.8, "bonds_to_the_face": {"S–Mo": {"for_each_molecule": 3.0, "mean_Å": 2.52}}, "share_of_the_face_hidden_from_above": 1.0, "widest_opening_from_above_Å": 0.0, "widest_opening_with_one_missing_Å": 0.5, "energy_of_adding_the_first_eV": {"r²SCAN+rVV10": -3.02, "rev-vdW-DF2": -2.81, "optB88-vdW": -2.8, "spread": "0.22 eV (7%)"}, "loss_by_heat": {"equation": "C₄H₉S* → C₄H₉* + S*", "doubts": ["Some of these results are doubtful; see the notes after them."], "reaction_energy_eV": {"r²SCAN+rVV10": -0.21, "rev-vdW-DF2": -0.24, "optB88-vdW": -0.14, "spread": "0.10 eV (48%)"}, "vibrations": "calculated and estimated", "notes_on_the_results": {"doubts": ["By r²SCAN+rVV10 at 400 °C its product mostly falls back, so its rate of crossing is an upper limit on its decomposing by this path.", "In C₄H₉S* → C₄H₉* + S* nothing was followed to the gas. Its products were reached by no joined path, and may still lie far above their lowest places. So the molecule may decompose nearly as fast as it crosses that top.", "Its reaction energy is that of a lower form of the product, to which no way was calculated.", "The layer is crowded, in that its weakest molecule gains 0.7 eV less than a lone one in r²SCAN+rVV10. Any one molecule's loss can relieve that, so a fast loss may only thin the layer."]}}, "loss_by_H₂": {"equation": "C₄H₉S* + H₂ → BuSH + H*", "doubts": ["Some of these results are doubtful; see the notes after them."], "reaction_energy_with_the_by_product_in_the_gas_eV": {"r²SCAN+rVV10": 1.88, "rev-vdW-DF2": 1.78, "optB88-vdW": 2.0, "spread": "0.22 eV (12%)"}, "vibrations": "calculated", "log10_rate_per_molecule_per_second": {"r²SCAN+rVV10": [-10.2, -4.6, -2.1], "rev-vdW-DF2": [-7.8, -3.8, -1.6], "optB88-vdW": [-9.7, -5.4, -2.9], "spread": [2.4, 1.6, 1.3]}, "notes_on_the_results": {"doubts": ["Its saddle is that of one stage of the reaction, and wasn't joined to the reactants and the product, so a higher one may lie on the way.", "The saddle relaxes back to a split H₂, whose energy is known only in r²SCAN+rVV10. The other methods' rates shift that by their median difference in 35 like losses on this face.", "This is of H₂'s binding. No bound state of the whole molecule was found.", "The layer is crowded, in that its weakest molecule gains 0.7 eV less than a lone one in r²SCAN+rVV10. Any one molecule's loss can relieve that, so a fast loss may only thin the layer."]}}}, "La₂O₃": {"form": "a layer of C₄H₉S from BuSH, held by S–La bonds, in place of some of the face's OH (BuSH + OH* → C₄H₉S* + H₂O)", "molecules_in_the_cell": 7, "molecules_per_nm2": 5.8, "height_Å": 6.4, "bonds_to_the_face": {"S–La": {"for_each_molecule": 3.0, "mean_Å": 3.07}}, "share_of_the_face_hidden_from_above": 0.98, "widest_opening_from_above_Å": 0.8, "widest_opening_with_one_missing_Å": 2.3, "face's_protons_left_in_the_cell": {"O–H": 5}, "energy_of_adding_the_first_eV": {"r²SCAN+rVV10": -0.5, "rev-vdW-DF2": -0.37, "optB88-vdW": -0.43, "HSE06-D3(BJ)": -0.83, "ωB97M-V": -0.54, "spread": "0.46 eV (92%)"}, "loss_by_heat": {"equation": "C₄H₉S* + H* → BuSH", "doubts": ["Some of these results are doubtful; see the notes after them."], "reaction_energy_with_the_by_product_in_the_gas_eV": {"r²SCAN+rVV10": 1.58, "rev-vdW-DF2": 1.28, "optB88-vdW": 1.51, "HSE06-D3(BJ)": 1.79, "ωB97M-V": 1.87, "spread": "0.59 eV (37%)"}, "vibrations": "calculated", "notes_on_the_results": {"doubts": ["The layer is crowded, in that its weakest molecule gains 0.5 eV less than a lone one in r²SCAN+rVV10. Any one molecule's loss can relieve that, so a fast loss may only thin the layer."]}}}}, "precursor_on_a_full_layer": {"Mo(110)": {"note": "These take the layer as given, though r²SCAN+rVV10 doesn't show it to stay at 250 or 400 or 550 °C.", "cell": "1.54 nm², with 214 atoms in the slab and its layer, 2×2 k-points and a cutoff of 510 eV", "doubts": ["Some of these results are doubtful; see the notes after them."], "whole_molecule": {"held_by": "the charge that it has traded with the surface, with no bond or hydrogen bond, going by distances", "shortest_distances_Å": {"its Mo to an inhibitor's H": 2.75}, "height_of_its_Mo_above_the_undisturbed_layer's_highest_heavy_atom_Å": 2.9, "bader_charge_of_the_bound_molecule_e": -0.74, "binding_energy_eV": {"r²SCAN+rVV10": -1.75, "rev-vdW-DF2": -1.33, "optB88-vdW": -1.53, "spread": "0.42 eV (24%)"}, "vibrations": "estimated", "desorption": {"log10_prefactor_per_second_at_400_C": 16.8, "log10_rate_constant_per_second": {"r²SCAN+rVV10": [1.4, 7.0], "rev-vdW-DF2": [5.4, 8.0, 9.6], "optB88-vdW": [3.5, 6.5, 8.4]}}}, "notes_on_the_results": {"doubts": ["The whole precursor binds more strongly once it has entered between the inhibitors, which is listed as a reaction.", "The bound precursor is partly or wholly an ion, with no bond to the face or the layer. Such ions repel, so this binding holds only for about one to a cell, and doesn't show that they would fill the sites. No hybrid checked that transfer of charge, which semilocal functionals tend to overstate."]}}, "La₂O₃": {"note": "These take the layer as given, though r²SCAN+rVV10 doesn't show it to stay at 250 or 400 or 550 °C.", "cell": "1.20 nm², with 192 atoms in the slab and its layer, 1×1 k-points and a cutoff of 540 eV", "whole_molecule": {"held_by": "no bond or hydrogen bond, going by distances", "shortest_distances_Å": {"its Cl to an inhibitor's H": 2.95}, "height_of_its_Mo_above_the_undisturbed_layer's_highest_heavy_atom_Å": 3.0, "bader_charge_of_the_bound_molecule_e": -0.21, "binding_energy_eV": {"r²SCAN+rVV10": -0.53, "rev-vdW-DF2": -0.47, "optB88-vdW": -0.66, "HSE06-D3(BJ)": -0.46, "spread": "0.20 eV (38%)"}, "vibrations": "estimated", "desorption": {"log10_rate_constant_per_second": {"r²SCAN+rVV10": [12.8, "at once", "at once"], "rev-vdW-DF2": ["at once", "at once", "at once"], "optB88-vdW": [11.6, 12.7, "at once"], "HSE06-D3(BJ)": ["at once", "at once", "at once"]}}}, "fastest_reaction_by_r²SCAN+rVV10_at_400_C": {"equation": "[C₄H₉S]* + MoCl₅ → Cl* + [C₄H₉S]MoCl₄, where the inhibitor's group is in square brackets", "doubts": ["Its way in between the inhibitors wasn't followed all the way from the gas, and may have a higher point.", "Some of these results are doubtful; see the notes after them."], "sort": "an attack at the S that anchors the inhibitor, with a ligand going to the face's La", "lengths_at_its_top_Å": {"Mo–Cl, parting": 2.48, "Mo–S, forming": 3.28, "Cl–La, forming": 3.96}, "reaction_energy_with_the_by_product_in_the_gas_eV": {"r²SCAN+rVV10": -0.93, "rev-vdW-DF2": -0.87, "optB88-vdW": -0.72, "HSE06-D3(BJ)": -0.81, "spread": "0.21 eV (23%)"}, "desorption_barrier_of_the_by_product_eV": {"r²SCAN+rVV10": 0.74, "rev-vdW-DF2": 0.67, "optB88-vdW": 0.99, "HSE06-D3(BJ)": 0.76, "spread": "0.32 eV (43%)"}, "vibrations": "estimated", "log10_prefactor_per_second_at_400_C": 11.5, "notes_on_the_results": {"doubts": ["Its saddle wasn't followed down to the reactants and the products.", "Other bonds changed too, or an inhibitor was pushed up, and the energies include that."]}}}}, "precursor_on_a_layer_with_one_molecule_missing": {"Mo(110)": {"note": "These take the layer as given, though r²SCAN+rVV10 doesn't show it to stay at 250 or 400 or 550 °C.", "cell": "1.54 nm², with 200 atoms in the slab and its layer, 2×2 k-points and a cutoff of 510 eV", "doubts": ["Some of these results are doubtful; see the notes after them."], "not_searched": ["The products of scission of its Mo–Cl bond didn't keep their bonds as DFT relaxed them."], "whole_molecule": {"held_by": "the charge that it has traded with the surface, with no bond or hydrogen bond, going by distances", "shortest_distances_Å": {"its Cl to an inhibitor's H": 2.59}, "height_of_its_Mo_above_the_undisturbed_layer's_highest_heavy_atom_Å": 1.5, "bader_charge_of_the_bound_molecule_e": -0.89, "binding_energy_eV": {"r²SCAN+rVV10": -2.23, "rev-vdW-DF2": -1.7, "optB88-vdW": -1.92, "spread": "0.53 eV (24%)"}, "vibrations": "estimated", "desorption": {"log10_prefactor_per_second_at_400_C": 16.8, "log10_rate_constant_per_second": {"r²SCAN+rVV10": [-3.3, 1.2, 4.1], "rev-vdW-DF2": [1.8, 5.2, 7.3], "optB88-vdW": [-0.2, 3.6, 6.0], "spread": [4.0, 3.2]}}}, "fastest_reaction_by_r²SCAN+rVV10_at_400_C": {"doubts": ["Some of these results are doubtful; see the notes after them."], "sort": "an attack at the S that anchors the inhibitor, with a ligand going to the face's Mo", "reaction_energy_eV": {"r²SCAN+rVV10": -4.33, "rev-vdW-DF2": -4.27, "optB88-vdW": -4.29, "spread": "0.06 eV (1%)"}, "vibrations": "estimated", "log10_prefactor_per_second_at_400_C": 12.2, "notes_on_the_results": {"doubts": ["A constrained structure stands in for its transition state, so its rate is rough.", "Its top is a structure with the whole precursor held where its way in between the inhibitors was hardest in the learned potential. That top, and so the barrier, are those of getting in between the inhibitors, and not of the change in bonds.", "The surface without what leaves was built afresh from the undisturbed layer, which gave a lower form than the search's own. No path to that form was searched.", "Other bonds changed too, or an inhibitor was pushed up, and the energies include that."]}}, "notes_on_the_results": {"doubts": ["The whole precursor binds more strongly once it has entered between the inhibitors, which is listed as a reaction.", "The bound precursor is partly or wholly an ion, with no bond to the face or the layer. Such ions repel, so this binding holds only for about one to a cell, and doesn't show that they would fill the sites. No hybrid checked that transfer of charge, which semilocal functionals tend to overstate."]}}, "La₂O₃": {"note": "These take the layer as given, though r²SCAN+rVV10 doesn't show it to stay at 250 or 400 or 550 °C.", "cell": "1.20 nm², with 180 atoms in the slab and its layer, 1×1 k-points and a cutoff of 540 eV", "whole_molecule": {"held_by": "no bond or hydrogen bond, going by distances", "shortest_distances_Å": {"its Cl to an inhibitor's H": 2.81}, "height_of_its_Mo_above_the_undisturbed_layer's_highest_heavy_atom_Å": 0.9, "bader_charge_of_the_bound_molecule_e": -0.31, "binding_energy_eV": {"r²SCAN+rVV10": -0.84, "rev-vdW-DF2": -0.75, "optB88-vdW": -1.04, "HSE06-D3(BJ)": -0.77, "spread": "0.29 eV (35%)"}, "vibrations": "estimated", "desorption": {"log10_prefactor_per_second_at_400_C": 16.5, "log10_rate_constant_per_second": {"r²SCAN+rVV10": [9.9, 11.4, 12.3], "rev-vdW-DF2": [10.6, 12.0, 12.8], "optB88-vdW": [7.9, 9.8, 11.0], "HSE06-D3(BJ)": [10.5, 11.9, 12.7], "spread": [2.7, 2.2, 1.8]}}}}}, "comparison": {"about": "These are calculated steps on ideal slabs, and no forecast of whether or where a film grows, even where the methods agree. A rule that we built on such steps called 22 of 50 published cases of selective deposition rightly (44%), where always saying “no selectivity” gets 25. What follows comes from the same states as the rates above. The precursor's uptake is how often an empty site gains it for at least a second. Where the bound molecule stays that long, every collision is assumed to count, less any that a calculated saddle before that state turns back. Otherwise it's the collisions times the chance of its likeliest reaction that leaves its central atom there. It has a range where a product can fall back or carry that atom off, or where the whole molecule, if it ignored its neighbours, would fill most sites but leaves within a second, as the further step that uses that state up takes a second or no time. Where r²SCAN+rVV10 has a by-product leave within that second, its calculated exit is the further step, and gives no range. By our own criterion the inhibitor stays where a lone molecule takes the layer's form within 100 s at 100 Pa, and then can't return to the gas within a second. A form that loses an H to a metal, or an acidic one to a bare metallic nitride's N or a metal's adsorbed O (whose hop to the metal is assumed), stays instead unless it's over 0.2 eV uphill in free energy, with that H adsorbed or gone as H₂ at 0.1 Pa, and always where we lack the H's energy. The layer is then taken to be complete, unless heat removes one of its molecules, or takes one over the top of a scission on a metal (other than a β hydrogen's), within a second, which may only thin it, and the precursor then has no rate. Nor has it where a form that wouldn't last crosses such a top, or loses one of two fragments other than H, sooner than it returns to the gas. Otherwise, where no form stays the surface is taken to be clean, though a few molecules may still break there, and where only another form does, whose layer wasn't calculated, the precursor has no rate. A layer is full by our own cut-off on what a further molecule gains, and a missing molecule's site is as it was before the inhibitor came. Further bonds, cross-links and reactions of a molecule's leftover ligands are left out, and only a few sorts of loss were searched. A form that has given off a by-product is assumed not to return, though on a hydroxylated oxide it might, by taking a neighbouring OH's proton.", "the_inhibitor's_fate": {"Mo(110)": {"r²SCAN+rVV10": ["thins or decomposes", "thins or decomposes", "thins or decomposes"], "rev-vdW-DF2": ["thins or decomposes", "thins or decomposes", "thins or decomposes"], "optB88-vdW": ["thins or decomposes", "thins or decomposes", "thins or decomposes"]}, "La₂O₃": {"r²SCAN+rVV10": ["thins or decomposes", "thins or decomposes", "thins or decomposes"], "rev-vdW-DF2": ["thins or decomposes", "thins or decomposes", "thins or decomposes"], "optB88-vdW": ["thins or decomposes", "thins or decomposes", "thins or decomposes"], "HSE06-D3(BJ)": ["thins or decomposes", "thins or decomposes", "thins or decomposes"], "ωB97M-V": ["thins or decomposes", "thins or decomposes", "thins or decomposes"]}}, "log10_of_the_precursor's_uptake_on_Mo(110)_over_that_on_La₂O₃": {"without the inhibitor": {"r²SCAN+rVV10": [0.0, 0.0, 0.0], "rev-vdW-DF2": [0.0, 0.0, 0.0], "optB88-vdW": [0.0, 0.0, 0.0], "spread": [0.0, 0.0, 0.0]}}, "at_400_C": {"without the inhibitor": "By r²SCAN+rVV10, on Mo(110) the precursor binds by 6.8 eV and stays, and is assumed to be taken up at every collision, which is an upper limit, as any barrier on its way in is left out. On La₂O₃ the precursor binds by 4.5 eV and stays, and is assumed to be taken up at every collision, which is an upper limit, as any barrier on its way in is left out. On La₂O₃ the face has to rearrange to reach its bound state. Its calculated uptake is within tenfold on the two by all 3 methods. It's over 1 s⁻¹ on both by all 3 methods."}}, "run_times": {"about": "Measured hours of all the calculations that this pair draws on, most of which other records share. A card is a GPU.", "programs": ["dft", "dft", "PET-MAD-S 1.6.0", "simple-dftd3 1.7"], "r²SCAN+rVV10": {"core_hours": 2401.52}, "rev-vdW-DF2": {"core_hours": 325.86}, "optB88-vdW": {"core_hours": 285.21}, "HSE06-D3(BJ)": {"core_hours": 128.01}, "ωB97M-V": {"core_hours": 276.28, "card_hours": 0.01}, "searches, and other runs": {"core_hours": 876.17, "card_hours": 0.34}}}